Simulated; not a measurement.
{"formula": "La2AlVO6", "space_group": "P2_1/c", "property": "altermagnetism and spin splitting", "method": {"name": "r²SCAN+U (U = 1 eV on V)", "program": "dft", "known_error": "Its classing of a given order agreed with a second analysis for all 137 antiferromagnets in our tests, and r²SCAN overstated the largest splitting by 40% in the one metal that we set against photoemission (Yang et al., arXiv:2405.12575)."}, "notes": ["A mean splitting is over a k-mesh with points where symmetry allows no splitting, which in our tests made it typically 5% too low, and can hide most of a small one.", "The remaining notes are on the crystal's structure and ground state.", "In our tests on oxides, the gap in r²SCAN with a U missed measured ones by 0.5 eV on average, and was about as often too wide as too narrow.", "r²SCAN+U can choose the wrong magnetic order, or give one to a crystal that really has none."], "structure": {"cell": {"a": 5.454, "b": 5.414, "c": 9.53, "beta": 124.85}, "sites": [["La", "4e", 0.2469, 0.0123, 0.7497], ["Al", "2a", 0, 0, 0], ["V", "2d", 0.5, 0, 0.5], ["O", "4e", 0.1974, 0.2394, 0.4672], ["O", "4e", 0.2266, 0.7302, 0.4669], ["O", "4e", 0.3028, 0.0043, 0.2398]], "relaxed_in": "r²SCAN+U (U = 1 eV on V)", "starting_structure": "a calculated one from the Alexandria database"}, "values": {"is_altermagnet": true, "largest_spin_moment_within_a_sphere_μB": 1.48, "wave_type": "d", "mean_splitting_in_the_top_1_eV_of_filled_states_eV": 0.005, "mean_splitting_in_the_bottom_1_eV_of_empty_states_eV": 0.002, "largest_splitting_in_those_filled_states_eV": 0.017, "is_clearly_below_other_sorts_of_order": true, "best_other_order_less_best_altermagnet_meV_per_magnetic_atom": 2.4}, "ground_state": {"method": "r²SCAN+U", "program": "dft", "energy_above_hull_meV_per_atom": 9, "magnetic_order": "antiferromagnetic"}, "notes_on_the_results": {"notes": ["In the calculated order, spins are parallel out to 5.45 Å, and opposed in all of the V–V pairs at 5.48 Å and in none at 7.68 Å. The real crystal's pattern can be another.", "It is an altermagnet, of d-wave type. No translation or inversion takes one spin's atoms to the other's, but a twofold screw rotation does. So the two spins' bands are split, with a sign that changes across two surfaces through Γ. Of the orders that were searched, the best that isn't an altermagnet lies 2.4 meV per V higher. That compares the best order of each sort on the structure and k-points of the search's rougher runs, and so leaves out what each gains by relaxing. An order that alternates from cell to cell is no altermagnet. For each of the 7 distinct ways to double the cell, the one that is most like this order was also run, with no atom moved from this order's own relaxed structure. The lowest of those, which alternates across the (001) planes, lies 2.5 meV per V higher. The energy that is given for the best other order counts the lowest of the doubled cells too.", "The splittings leave out spin–orbit coupling, and are between each band and the same band of the other spin at its k-point. The largest splitting found in the top 1 eV of the filled states is 0.017 eV, between −0.09 and −0.07 eV from the valence top, at a point near k = (0.08, 0.25, −0.25). Bands are paired in order of energy, which understates a splitting where they cross. Here k is in the reciprocal axes of the conventional cell."]}, "run_times": {"this_property": ["r²SCAN+U single point, 8 runs (spin-polarised): from 19 s (20 atoms, 96 k-points) to 45 s (40 atoms, 48 k-points) on 16 vCPUs (AMD EPYC), summing to 4.3 min."]}}